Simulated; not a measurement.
{"formula": "Ag3Cl3F2", "space_group": "Cm", "property": "Bader charges", "method": {"name": "r²SCAN, with Bader's analysis of the density", "program": "our DFT code", "known_error": "In our tests on over 100 crystals, our DFT code's and VASP's mean charges of an element differed by 0.01 e in the median, and by about 0.3 e at most, in perchlorates, where our DFT code's match a calculation with all the electrons."}, "notes": ["Sites are numbered by element in the order of the structure's list, and are given only where an element's atoms differ by 0.05 e or more.", "A Bader charge is not an oxidation state: in a salt it's usually smaller, and in an alloy it also counts how the atoms share the space.", "Our own script averages the atoms' charges, and gives any maximum of the density on a bond between two like atoms of a non-metal or metalloid to those atoms."], "caution": "The crystal's structure or ground state is in some doubt; see the notes after the results.", "values": {"mean_charges_e": {"Ag": 0.89, "Cl": -0.43, "F": -0.7}, "charges_of_unlike_sites_e": {"Ag1": 0.88, "Ag2": 0.95, "Ag3": 0.88, "Ag4": 0.84, "Ag5": 0.99, "Ag6": 0.83, "Cl1": -0.47, "Cl2": -0.47, "Cl3": -0.46, "Cl4": -0.37, "Cl5": -0.39, "Cl6": -0.39, "F1": -0.72, "F2": -0.7, "F3": -0.73, "F4": -0.67}, "mean_basin_volumes_Å3": {"Ag": 18.1, "Cl": 26.6, "F": 15.5}}, "structure": {"cell": {"a": 12.318, "b": 4.943, "c": 11.898, "beta": 90.88}, "sites": [["Ag", "2a", 0, 0, 0], ["Ag", "2a", 0.0236, 0, 0.4015], ["Ag", "2a", 0.0529, 0, 0.713], ["Ag", "2a", 0.6628, 0, 0.2206], ["Ag", "2a", 0.703, 0, 0.9006], ["Ag", "2a", 0.7331, 0, 0.5176], ["Cl", "2a", 0.0728, 0, 0.1964], ["Cl", "2a", 0.2036, 0, 0.5057], ["Cl", "2a", 0.6401, 0, 0.703], ["Cl", "2a", 0.8032, 0, 0.0765], ["Cl", "2a", 0.8374, 0, 0.3384], ["Cl", "2a", 0.8818, 0, 0.8228], ["F", "2a", 0.139, 0, 0.879], ["F", "2a", 0.5602, 0, 0.9938], ["F", "2a", 0.5771, 0, 0.3765], ["F", "2a", 0.9511, 0, 0.5641]], "relaxed_in": "r²SCAN", "starting_structure": "a calculated one from the Alexandria database"}, "ground_state": {"method": "r²SCAN", "program": "our DFT code", "energy_above_hull_meV_per_atom": 53, "magnetic_order": "none"}, "notes_on_the_results": {"notes": ["The basins leave out 9% of the cell, where the density is under 0.001 electrons per bohr³.", "The remaining notes are on the crystal's structure and ground state.", "In r²SCAN, a gap as narrow as this crystal's is often half the real one, or less."]}, "run_times": {"this_property": ["Our DFT code, r²SCAN single point with Bader charges (16 atoms, 240 k-points): 43 s on 16 vCPUs (Intel Xeon)."]}}